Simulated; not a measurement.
{"formula": "YZr4Ru5", "space_group": "P4/mmm", "property": "plasma frequency and Fermi velocity", "method": {"name": "r²SCAN", "program": "The DFT code and BoltzTraP2 26.3.1", "known_error": "In our tests on 28 metals, its plasma frequencies missed the measured ones by 13% in the median and were mostly too high, most of all in the magnets Fe and FeSn, at 1.7 and 2.6 times the measured."}, "notes": ["BoltzTraP2 interpolated the bands from 128 irreducible k-points. The sums over the Fermi surface are at 300 K, without spin–orbit coupling. The plasma frequency is Drude's, unscreened. All electrons are taken to have one mean free path λ, which isn't calculated. Correlations that make electrons heavier are left out."], "structure": {"cell": {"a": 3.28, "c": 16.551}, "sites": [["Y", "1a", 0, 0, 0], ["Zr", "2g", 0, 0, 0.203], ["Zr", "2g", 0, 0, 0.4012], ["Ru", "1d", 0.5, 0.5, 0.5], ["Ru", "2h", 0.5, 0.5, 0.1131], ["Ru", "2h", 0.5, 0.5, 0.3055]], "relaxed_in": "r²SCAN", "starting_structure": "a calculated one from the Open Quantum Materials Database"}, "values": {"plasma_frequency_eV": 4.27, "rms_fermi_velocity_1e5_m_per_s": 6.93, "resistivity_times_mean_free_path_1e-16_ohm_m2": 19.9, "lowest_plasma_frequency_eV": 3.59, "highest_plasma_frequency_eV": 4.58, "resistivity_times_mean_free_path_along_best_axis_1e-16_ohm_m2": 17.2, "resistivity_times_mean_free_path_along_worst_axis_1e-16_ohm_m2": 28.5}, "ground_state": {"method": "r²SCAN", "program": "dft", "energy_above_hull_meV_per_atom": 0, "magnetic_order": "none"}, "notes_on_the_results": {"notes": ["The plasma frequency is 4.58 eV in the ab plane and 3.59 along c, with a root mean square of 4.27. On their own k-mesh, these sums have 0.26 states per eV and atom at the Fermi level.", "The resistivity times λ is 17.2 × 10⁻¹⁶ Ω m² in the ab plane and 28.5 along c, with a harmonic mean of 19.9."]}, "run_times": {"this_property": ["r²SCAN single point with band energies (10 atoms, 288 k-points, bands at 56 k-points): 22 s on 4 vCPUs (AMD EPYC).", "r²SCAN single point with band energies, 2 runs (10 atoms, 288 k-points): 12 s (bands at 128 k-points) and 14 s (bands at 320 k-points) on 16 vCPUs (AMD EPYC).", "BoltzTraP2, band interpolation and Boltzmann transport, 2 runs (10 atoms, 8 bands): 7 s (56 irreducible k-points) and 7 s (128 irreducible k-points) on 4 vCPUs (Intel Xeon).", "Together these used 9.3 vCPU-minutes."]}}